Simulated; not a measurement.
{"formula": "YAgTe2", "space_group": "P-42_1m", "property": "point defect", "of": {"defect": "Yb on Y's site"}, "method": {"name": "r²SCAN+rVV10 supercell at one k-point, searched from several starting structures in PBEsol, corrected for its size, and set against HSE06's band edges", "program": "VASP 6.6.1, with our DFT code for the band edges and the permittivity, and pydefect 0.10.1 for the correction", "known_error": "Levels of a 4f shell weren't checked against measurement, but in r²SCAN Eu's lay 1.1 and 2.9 eV nearer the valence band, in two crystals, than an empirical model of spectra puts them; formation energies were 0.5 eV off for Schottky and Frenkel pairs, nearly all in halides, and a like calculation of neutral oxygen vacancies was 0.8 eV off."}, "notes": ["Charges from +1 to −1 were calculated, in a supercell of 48 atoms whose images lie 10.1 Å apart. There, at one mean-value k-point, away from Γ, VASP relaxed nine defect structures with PBEsol, and then, with r²SCAN+rVV10, the best at each charge that the defect held. A relaxation stops, often at its first step in the second functional, once it is predicted to gain under 4 meV more in the first or 8 meV in the second, and that gain is counted. One that runs out of steps may have up to 50 meV left. The size correction (after Kumagai and Oba) uses a static permittivity of 16.3 to 17.8 by axis.", "Only the nearest neighbours are listed, so longer bonds may be left out.", "The remaining notes are on the crystal's structure and ground state.", "r²SCAN+rVV10 puts Cu's and Ag's filled d levels too high, so such a compound's gap is typically 0.6 to 1.1 eV too narrow, and can close."], "caution": "Some of these results are doubtful; see the notes after them.", "values": {"stable_charges": null, "transition_levels": null, "formation_energy_with_fermi_level_at_valence_band_top_eV": null, "formation_energy_with_fermi_level_in_mid_gap_eV": null}, "structure": {"cell": {"a": 7.114, "c": 4.633}, "sites": [["Ag", "2a", 0, 0, 0], ["Y", "2c", 0, 0.5, 0.2001], ["Te", "4e", 0.2026, 0.7026, 0.7129]], "relaxed_in": "r²SCAN+rVV10", "starting_structure": "a calculated one from the Materials Project"}, "ground_state": {"method": "r²SCAN+rVV10", "program": "our DFT code", "energy_above_hull_meV_per_atom": 2, "magnetic_order": "none"}, "notes_on_the_results": {"notes": ["The band edges are HSE06's, by our DFT code, 1.4 eV apart. Aligned by the mean electrostatic potential, HSE06's valence-band top lies 0.23 eV below r²SCAN+rVV10's, and its conduction-band bottom 0.15 eV above r²SCAN+rVV10's, whose gap is 1.06 eV with the supercell's settings. These values leave out spin–orbit coupling, which narrows the ground state's gap by 0.03 eV. Unless it is said below, a deep level stays put while those edges move, so its depth changes by that edge's shift.", "The defect's levels aren't settled, since at a charge of +1 a run didn't finish or didn't settle.", "The study goes on without counting those runs of the defect, so none of the numbers below is settled. As the Fermi level rises through the gap, the defect's charge goes from 0 to −1. (0/−1) lies 1.32 eV above the valence-band top and 0.13 eV below the conduction-band bottom: its hole traps itself on a single Yb (one with 6 Te neighbours). That comes from the closed shell's own orbital, counted from the band edge, which avoids the self-interaction that spreads such a carrier. This level moves with that edge, so HSE06's shift is no part of its depth. A missing state could only deepen the acceptor level.", "At a charge of −1, it has 6 Te at 3.02 to 3.16 Å and 4 Ag at 3.65 to 3.68 Å, where Y had 6 Te at 3.02 to 3.13 Å and 4 Ag at 3.68 Å. At a charge of 0 the defect has the trapped hole. 99% of its orbital is on one Yb. The Yb's 6 bonds to Te, of 3.02 to 3.16 Å, change by between −0.03 and +0.01 Å.", "Formation energy, not settled: −0.54 eV with the Fermi level in mid-gap (−0.54 eV at the valence-band top and −0.67 eV at the conduction-band bottom), under the conditions of growth that favour the defect most, with chemical potentials, counted from the elements at 0 K, of −3.77 eV for Yb and −4.10 eV for Y, in equilibrium with solid Y₂Te₃ from the Materials Project, solid YTe₃ from the Materials Project and solid Yb₅Te₆ from our own calculations. Where the energy is below zero, the defect would form until it had moved the Fermi level. These energies put the crystal 2 meV per atom above its competing phases of other formulas, which is within the functional's error, so it is taken as level with them, which narrows the chemical potentials' range or fixes them.", "At a charge of +1 and −1 at least one starting structure didn't settle, or rearranged the whole cell, and is left out. Where Yb has a partly filled d or f shell, its levels are less sure, since r²SCAN misplaces such a shell. Spin–orbit coupling is left out, though it is strong in the f shell of Yb. Not every starting structure settled in the search for a distortion that traps a hole at a charge of −1, so a lower state at a charge of 0 may have been missed.", "These further numbers aren't settled. The distortion that traps the hole costs 0.08 eV, so that its light would peak at 0.05 eV.", "The remaining notes are on the crystal's structure and ground state.", "Only estimates put some other structures of this formula higher, so one may still be lower. They rest on stored DFT results in our DFT code's r²SCAN, shifted by a fit to the scale of our DFT code's r²SCAN+rVV10. Only the shift depends on structures that a learned potential relaxed."]}, "run_times": {"this_property": ["Our DFT code, r²SCAN single point, 2 runs (8 atoms): 10 s (48 k-points) and 25 s (160 k-points) on 4 vCPUs.", "Our DFT code, r²SCAN single point with band energies, 5 runs (8 atoms): from 9 s (48 k-points, bands at 6 k-points) to 16 s (48 k-points, bands at 46 k-points) on 4 vCPUs, summing to 64 s.", "Our DFT code, HSE06 single point with band energies (8 atoms, 64 k-points, bands at 2 k-points): 65 s on 16 vCPUs (AMD EPYC).", "Our DFT code, r²SCAN DFPT Γ-point phonons, permittivity and Born charges with their ground state (8 atoms, 90 k-points, further k-points of its own for the field's response): 65 s on 16 vCPUs (AMD EPYC).", "pydefect, finite-size charge corrections, 14 runs: 2 to 4 s each on 4 vCPUs (AMD EPYC), summing to 39 s.", "Its runs, timed or not, include those on the perfect crystal, and any on an element, but not those behind its hull of competing phases."]}}